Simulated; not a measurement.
{"formula": "Rb2SiSeS2", "space_group": "C2/m", "property": "band gap", "method": {"name": "HSE06, without phonons or spin–orbit coupling, but for the values that name the coupling", "program": "dft", "known_error": "In our tests on 150 semiconductors to which it gave 1 to 4 eV, HSE06 missed the measured gap by 0.3 eV on average, and was up to about 1 eV too narrow in ionic ones."}, "notes": ["Coordinates of k are in the reciprocal axes of the conventional cell."], "structure": {"cell": {"a": 13.313, "b": 6.891, "c": 9.651, "beta": 125.24}, "sites": [["Rb", "4i", 0.0768, 0, 0.3616], ["Rb", "4i", 0.2919, 0, 0.1752], ["Si", "4i", 0.3852, 0, 0.8235], ["Se", "4i", 0.3925, 0, 0.5996], ["S", "4g", 0, 0.2645, 0], ["S", "4i", 0.2126, 0, 0.7775]], "relaxed_in": "r²SCAN+rVV10", "starting_structure": "a calculated one from the Open Quantum Materials Database"}, "values": {"band_gap_eV": 3.51, "gap_type": "indirect", "valence_top_at": "zone-boundary point k = (1, 0, 0)", "conduction_bottom_at": "zone-boundary point k = (1, 0, −0.5)", "least_direct_gap_eV": 3.7, "least_direct_gap_at": "zone-boundary point k = (1, 0, −0.5)", "band_gap_with_spin_orbit_eV": 3.49}, "ground_state": {"method": "r²SCAN+rVV10", "program": "dft", "energy_above_hull_meV_per_atom": 0, "band_gap_eV": 2.88, "magnetic_order": "none"}, "notes_on_the_results": {"notes": ["The gap with spin–orbit coupling is HSE06's, less the 0.02 eV that the coupling takes from the gap in r²SCAN on this structure.", "The remaining notes are on the crystal's structure and ground state.", "The crystal's relaxation began in space group P-1 with 12 atoms in the primitive cell, and ended within 0.03 Å of the higher symmetry of space group C2/m."]}, "run_times": {"this_property": ["HSE06 single point with band energies (12 atoms, 36 k-points, bands at 6 k-points): 33 s on 16 vCPUs (Intel Xeon).", "r²SCAN single point (12 atoms, 36 k-points): 16 s on 4 vCPUs (Intel Xeon).", "r²SCAN single point (12 atoms, 120 k-points): 10 s on 16 vCPUs (Intel Xeon).", "r²SCAN single point with band energies, 2 runs (12 atoms, 36 k-points): 5 s (bands at 29 k-points) and 8 s (bands at 126 k-points) on 16 vCPUs (Intel Xeon).", "r²SCAN single point with band energies (12 atoms, 36 k-points, bands at 15 k-points): 33 s on 4 vCPUs (Intel Xeon).", "r²SCAN+SOC single point with band energies (12 atoms, 36 k-points, with a search for the band edges over many further k-points): 27 s on 16 vCPUs (Intel Xeon).", "Together these used 25 vCPU-minutes.", "Of these, the runs added for a study of the band edges with spin–orbit coupling (methods run: r²SCAN, r²SCAN+SOC) used 17 vCPU-minutes.", "A calculation may also rest on runs that weren't added for it."]}}